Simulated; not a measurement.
{"formula": "ScCr(BO3)2", "space_group": "R-3", "property": "refractive index and optical absorption", "method": {"name": "r²SCAN+U by independent particles, moved to HSE06's gap, without excitons, local fields, phonons or spin–orbit coupling", "program": "dft", "known_error": "We have no test on magnets, and in our tests on 54 other crystals with direct gaps over 1.2 eV, it missed the refractive index measured below the gap by 3% on average."}, "notes": ["In a magnet one shift for all transitions is crude, and those within an ion's own shell, which colour many such crystals, are missing.", "The onsets share the error of HSE06's gap. In our tests on 44 magnetic insulators of 3d metals, HSE06 missed the measured gap, mostly an edge of absorption, by 0.7 eV on average, and was usually too wide.", "Coordinates of k are in the reciprocal axes of the conventional cell.", "The remaining notes are on the crystal's structure and ground state.", "In our tests on oxides, the gap in r²SCAN with a U missed measured ones by 0.5 eV on average, and was about as often too wide as too narrow.", "r²SCAN+U can choose the wrong magnetic order, or give one to a crystal that really has none."], "caution": "The crystal's structure or ground state is in some doubt; see the notes after the results.", "structure": {"cell": {"a": 4.669, "c": 14.843}, "sites": [["Sc", "3a", 0, 0, 0], ["Cr", "3b", 0, 0, 0.5], ["B", "6c", 0, 0, 0.2447], ["O", "18f", 0.0118, 0.3005, 0.2465]], "relaxed_in": "r²SCAN+U (U = 1 eV on Cr)", "starting_structure": "a calculated one, made by putting other elements into a structure from the Materials Project or the Crystallography Open Database and relaxing it with the learned potential PET-OMat"}, "values": {"refractive_index_at_long_wavelengths": 1.89, "electronic_permittivity": 3.58, "refractive_index_at_589_nm": 1.92, "refractive_index_at_589_nm_by_polarisation": {"across c": 1.95, "along c": 1.87}, "birefringence_at_long_wavelengths": 0.069, "birefringence_at_589_nm": 0.073, "abbe_number": 43, "onset_of_direct_absorption_at_1_per_μm_eV": 5.02, "onset_above_band_gap_eV": 0.43, "onset_of_direct_absorption_at_10_per_μm_eV": 5.48, "direct_absorption_at_589_nm_per_μm": 0, "efficiency_of_an_ideal_solar_cell_0.5_μm_thick_by_direct_absorption_percent": 0.0}, "ground_state": {"method": "r²SCAN+U", "program": "dft", "energy_above_hull_meV_per_atom": 2, "magnetic_order": "ferromagnetic", "kind_of_order_is_decided_in_this_method": false}, "notes_on_the_results": {"notes": ["Every transition is moved up by 1.52 eV, which makes the least direct gap 4.79 eV, as in HSE06. The band gap in HSE06 is 4.59 eV, and without phonons nothing is absorbed between the two.", "The transition across r²SCAN+U's least direct gap, at the zone-boundary point k = (0, 0.5, 1), is forbidden or nearly so: its Kane energy 2|p|²/m is under 0.01 eV. The first transition at that point whose mean Kane energy is 1 eV or more lies 2.62 eV higher.", "Some polarisation reaches 1 per μm at 4.90 eV, and at 5.08 eV all of them do, a spread of 0.18 eV. By axis, it is first reached at 5.08 eV across c and 4.90 eV along c.", "Up to 12 eV, the mean ε₂, smoothed, has peaks of 0.73 at 5.5 eV, 4.8 at 8.1 eV, 3.6 at 10.1 eV and 3.7 at 11.1 eV.", "The remaining notes are on the crystal's structure and ground state.", "The magnetic order is undecided, since the lowest states are too close to rank with confidence.", "The gap depends on the order: in r²SCAN+U and on the same k-points, another state, with opposed spins and no net moment, has a gap that is 0.33 eV wider."]}, "run_times": {"this_property": ["HSE06 single point (10 atoms, 4×4×4 k-mesh, spin-polarised): 10 s on 16 vCPUs (AMD EPYC).", "r²SCAN+U single point with independent-particle optics, 2 runs (10 atoms, 8×8×8 k-mesh, spin-polarised): 15 s (1 k-point for the optics, 25 empty bands) and 2.1 min (35 empty bands) on 16 vCPUs (AMD EPYC).", "Together these used 41 vCPU-minutes."]}}